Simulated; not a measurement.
{"formula": "VIrPt2", "space_group": "P4/mmm", "property": "orbital make-up of the electronic states", "method": {"name": "r²SCAN, with Löwdin's projections of the states", "program": "our DFT code", "known_error": "In our tests on 61 crystals, our DFT code and VASP agreed within 0.05 eV on a centre and 1 point on a share nine times in ten, but another choice of orbitals often changes a share by 10 to 60% of itself, and typically moves a centre by 0.1 eV, or by 0.3 for an early metal's d and 0.7 for a metal's p."}, "notes": ["Our DFT code projects the states on free atoms' orbitals, made orthogonal by Löwdin's method, and our own script averages over energy, so counts and shares are approximate.", "A shell's centre is the mean energy of the middle 80% of its filled states, over all its element's atoms, and its marks are the means around their 10% and 90% points. Its count includes its share of the bonds, so a formally empty shell has one too.", "Energies are from the Fermi level, and states are counted down to −12 eV, or −17 for V 3d. A shell may have gaps between its marks, so its centre is a mean and needn't be a level. Weight in a distant band can pull a mark far out, and the centre too.", "Densities of states are of both spins, and are converged to about 5%, except beside narrow peaks and in dips. Those at the Fermi level are averaged over about 0.1 eV, so beside a steep edge they take in its tail.", "The rest of the states lies in shells that aren't named, such as most elements' outer s, or in no orbital, as between the atoms. Most metals' empty p shells aren't projected on, so their neighbours' counts and shares take in part of that weight.", "These states are calculated without spin–orbit coupling, which would split Ir 5d and Pt 5d.", "The remaining notes are on the crystal's structure and ground state.", "r²SCAN can give a metal moments that are too large, or that the real one lacks, and can choose the wrong order."], "values": {"filled_shells": {"V 3d": {"electrons_per_atom": 3.8, "centre_eV": -2.45, "lower_mark_eV": -5.9, "upper_mark_eV": -0.3}, "Ir 5d": {"electrons_per_atom": 8.0, "centre_eV": -3.42, "lower_mark_eV": -6.3, "upper_mark_eV": -1.0}, "Pt 5d": {"electrons_per_atom": 8.9, "centre_eV": -4.32, "lower_mark_eV": -6.6, "upper_mark_eV": -1.6}}, "states_at_the_fermi_level_per_eV_per_atom": 0.93, "mean_states_per_eV_per_atom_in_ranges_from_the_fermi_level": {"−1.5 to 0 eV": 0.77, "−0.3 to 0 eV": 0.82, "0 to 0.3 eV": 0.95, "0 to 1.5 eV": 1.04}, "shares_at_the_fermi_level_percent": {"V 3d": 36, "Pt 5d": 36, "Ir 5d": 25, "the rest": 4}, "states_at_the_fermi_level_per_eV_per_atom_of_its_element": {"V 3d": 1.34, "Ir 5d": 0.92, "Pt 5d": 0.66}}, "structure": {"cell": {"a": 3.83, "c": 3.933}, "sites": [["V", "1a", 0, 0, 0], ["Ir", "1c", 0.5, 0.5, 0], ["Pt", "2e", 0, 0.5, 0.5]], "relaxed_in": "r²SCAN", "starting_structure": "a calculated one from the Alexandria database"}, "ground_state": {"method": "r²SCAN", "program": "our DFT code", "energy_above_hull_meV_per_atom": 60, "magnetic_order": "ferromagnetic"}, "notes_on_the_results": {"notes": ["Within 1.5 eV of the Fermi level the density of states, per eV and atom and averaged over about 0.1 eV, is highest (1.53) at +1.15 eV. Within 1.5 eV of the Fermi level it is lowest (0.56) at −0.75 eV."]}, "run_times": {"this_property": ["Our DFT code, r²SCAN single point with density of states (4 atoms, 9×9×9 k-mesh, 17×17×17 k-mesh for the density of states, spin-polarised): 44 s on 4 vCPUs (AMD EPYC)."]}}